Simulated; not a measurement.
{"formula": "Sc3Ga2", "space_group": "P4/mbm", "property": "magnetic ground state among collinear orders", "method": {"name": "r²SCAN", "program": "dft", "known_error": "On metals with no moment on V to Ni or in an f shell in our tests, it told rightly whether a magnet has a net moment or is an antiferromagnet in 4 of 7, gave moments to 7 of 18 that have no magnetic order, and made weak magnets' moments several times too large. Its competing phases and elements may have used any of our builds. Put on one zero, their energies agreed within 0.13 meV per atom in nine of ten, but about one magnetic run in fifty ended in another state."}, "structure": {"cell": {"a": 7.277, "c": 3.883}, "sites": [["Sc", "2a", 0, 0, 0], ["Sc", "4h", 0.1758, 0.6758, 0.5], ["Ga", "4g", 0.3767, 0.8767, 0]], "relaxed_in": "r²SCAN", "starting_structure": "a calculated one from the Alexandria database"}, "values": {"magnetic_order": "none", "kind_of_order_is_decided_in_this_method": true, "net_moment_μB_per_formula_unit": 0.0}, "ground_state": {"method": "r²SCAN", "program": "dft", "energy_above_hull_meV_per_atom": 47}, "notes_on_the_results": {"notes": ["The crystal lies 47 meV per atom above another structure of this formula, a measured one (COD 1522457) in space group I4/mcm.", "No lower state came from starting with parallel or opposed spins."]}}